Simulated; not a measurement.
{"formula": "K2CuBr3", "space_group": "Pnma", "property": "band gap under pressure", "method": {"name": "r²SCAN+rVV10, from cells of slightly less and more volume with the shape and atoms relaxed, at 0 K", "program": "dft", "known_error": "In our tests of r²SCAN on nine mostly stiff crystals without moments, the gap's dE/d ln V was on average 1.0 eV from the measured one and its dE/dP 7 meV per GPa, though a soft crystal's error per GPa can be many times that."}, "notes": ["The remaining notes are on the crystal's structure and ground state.", "r²SCAN binds monovalent Cu in halides too weakly against divalent Cu and the metal, by 0.3 to 0.5 eV for each Cu atom in our tests against measurement. So it makes the real CuCl, CuBr and CuI unstable, and halides with less Cu too stable.", "r²SCAN+rVV10 puts Cu's and Ag's filled d levels too high, so such a compound's gap is typically 1 to 2 eV too narrow, and can close."], "structure": {"cell": {"a": 12.457, "b": 4.255, "c": 13.088}, "sites": [["K", "4c", 0.0142, 0.25, 0.1773], ["K", "4c", 0.1772, 0.25, 0.5163], ["Cu", "4c", 0.2554, 0.25, 0.8036], ["Br", "4c", 0.131, 0.25, 0.948], ["Br", "4c", 0.2774, 0.25, 0.2093], ["Br", "4c", 0.4421, 0.25, 0.8624]], "relaxed_in": "r²SCAN+rVV10", "starting_structure": "a calculated one from the Materials Project"}, "values": {"gap_slope_with_pressure_meV_per_GPa": 141, "gap_slope_with_log_volume_eV": -3.01, "least_direct_gap_slope_with_log_volume_eV": -3.01, "hydrostatic_bulk_modulus_GPa": 21.3}, "ground_state": {"method": "r²SCAN+rVV10", "program": "dft", "energy_above_hull_meV_per_atom": 3, "band_gap_eV": 2.43, "magnetic_order": "none"}, "notes_on_the_results": {"notes": ["With 2% less and more volume (steps of 0.02 in ln V), and the shape and atoms relaxed, the pressure changes by +0.45 and −0.40 GPa, which is a bulk modulus of 21.3 GPa. Each 1% of volume changes a by 0.39%, b by 0.34% and c by 0.27%.", "The r²SCAN+rVV10 gap changes by +58 meV when squeezed and by −62 meV when stretched, so dE/d ln V is −3.01 eV and dE/dP is 141.4 meV per GPa.", "The gap stays direct, so the least direct gap has nearly the same slope."]}, "run_times": {"this_property": ["r²SCAN+rVV10 relaxation in a fixed cell, 6 runs (24 atoms, 81 k-points): from 12 s (1 step) to 31 s (4 steps) on 16 vCPUs (AMD EPYC), summing to 2.0 min.", "r²SCAN+rVV10 single point with band energies, 3 runs (24 atoms, bands at 14 k-points): from 6 s to 10 s (both of those: 12 k-points) on 16 vCPUs (AMD EPYC), summing to 26 s.", "Together these used 40 vCPU-minutes."]}}